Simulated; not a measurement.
{"formula": "Ta5Fe4Ru", "space_group": "P4/mmm", "property": "Bader charges", "method": {"name": "r²SCAN, with Bader's analysis of the density", "program": "our DFT code", "known_error": "In our tests on over 100 crystals, our DFT code's and VASP's mean charges of an element differed by 0.01 e in the median, and by about 0.3 e at most, in perchlorates, where our DFT code's match a calculation with all the electrons."}, "notes": ["Sites are numbered by element in the order of the structure's list, and are given only where an element's atoms differ by 0.05 e or more.", "A Bader charge is not an oxidation state: in a salt it's usually smaller, and in an alloy it also counts how the atoms share the space.", "Our own script averages the atoms' charges, and gives any maximum of the density on a bond between two like atoms of a non-metal or metalloid to those atoms.", "Electrons between the atoms, as in an electride, count as an atom's unless the density has a maximum there.", "The values leave out spin–orbit coupling.", "The remaining notes are on the crystal's structure and ground state.", "r²SCAN puts the magnetic metals Cr, Fe and Co too low in energy beside many of their compounds, so one that has been made can seem unstable, most of all where that element is among its competing phases.", "r²SCAN can give a metal moments that are too large, or that the real one lacks, and can choose the wrong order."], "values": {"mean_charges_e": {"Ta": 0.89, "Fe": -0.8, "Ru": -1.26}, "charges_of_unlike_sites_e": {"Ta1": 0.82, "Ta2": 0.82, "Ta3": 1.0, "Fe1": -0.83, "Fe2": -0.77}, "mean_basin_volumes_Å3": {"Ta": 14.5, "Fe": 14.0, "Ru": 18.1}}, "structure": {"cell": {"a": 3.079, "c": 15.477}, "sites": [["Ta", "1a", 0, 0, 0], ["Ta", "2g", 0, 0, 0.1967], ["Ta", "2g", 0, 0, 0.3934], ["Fe", "2h", 0.5, 0.5, 0.0983], ["Fe", "2h", 0.5, 0.5, 0.2983], ["Ru", "1d", 0.5, 0.5, 0.5]], "relaxed_in": "r²SCAN", "starting_structure": "a calculated one from the Alexandria database"}, "ground_state": {"method": "r²SCAN", "program": "our DFT code", "energy_above_hull_meV_per_atom": 41, "magnetic_order": "ferromagnetic"}, "run_times": {"this_property": ["Our DFT code, r²SCAN single point with Bader charges (10 atoms, 576 k-points, spin-polarised): 1.7 min on 4 vCPUs (AMD EPYC)."]}}